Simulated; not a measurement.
{"formula": "Sc5Rh4In", "space_group": "P4/mmm", "property": "relaxed structure and formation energy", "method": {"name": "r²SCAN", "program": "dft", "known_error": "On alloys and other crystals with few anions or none in our tests, it missed measured formation enthalpies by 0.05 eV per atom and volumes by 1.5% on average. Its competing phases and elements may have used any of our builds. Put on one zero, their energies agreed within 0.13 meV per atom in nine of ten, but about one magnetic run in fifty ended in another state."}, "notes": ["A learned potential took the relaxation's first steps, and DFT finished it. No distortion of lower symmetry was looked for, except any that an order of spins or orbitals brings, so the crystal may be unstable against one.", "The hull is built from a list of measured and predicted phases of these elements, in the same method. Most of those were relaxed by a learned potential and then loosely by DFT, which in a few left the potential's cell as it was.", "In our tests the cohesive energies of 22 transition metals missed by 0.4 eV per atom on average, and a compound carries its elements' errors in proportion.", "The states at the Fermi level are averaged over about 0.1 eV.", "A label such as Sc1 counts that element's sites, in the structure's order.", "The formation energy is relative to hcp Sc (ferromagnetic in r²SCAN, unlike the real metal; the moments lower that metal by about 40 meV per Sc atom), fcc Rh and tetragonal In.", "Our list of phases has no other structure of this formula, so none was compared."], "values": {"formation_energy_eV_per_atom": -0.956, "energy_above_hull_meV_per_atom": 16, "cohesive_energy_eV_per_atom": 5.39, "band_gap_eV": 0.0, "states_at_fermi_level_per_eV_per_atom": 0.41, "unenhanced_sommerfeld_coefficient_mJ_per_K2_per_mol_of_atoms": 0.97, "density_g_per_cm3": 7.04, "volume_Å3_per_atom": 17.72, "magnetic_order": "none", "dimensions_of_bonding": 3, "is_polar": false, "nearest_neighbours_Å": {"Sc–Rh": 2.77, "Sc–In": 3.13}, "neighbours": {"Sc1": "8 Rh at 2.79 Å and 6 Sc (4 at 3.20 and 2 at 3.24 Å)", "Sc2": "8 Rh (4 at 2.78 and 4 at 2.80 Å) and 6 Sc (4 at 3.20 and 2 at 3.24 Å)", "Sc3": "4 Rh at 2.77 Å, 4 In at 3.13 Å and 5 Sc (4 at 3.20 and 1 at 3.24 Å)", "Rh1": "8 Sc (4 at 2.78 and 4 at 2.79 Å) and 6 Rh (4 at 3.20, 1 at 3.25 and 1 at 3.27 Å)", "Rh2": "8 Sc (4 at 2.77 and 4 at 2.80 Å) and 5 Rh (4 at 3.20 and 1 at 3.27 Å)", "In": "8 Sc at 3.13 Å and 4 In at 3.20 Å [cuboctahedron]"}, "shortest_distances_of_other_pairs_Å": {"Rh–In": 3.75}, "lowest_mixture_of_other_formulas": [{"formula": "ScRh", "space_group": "Pm-3m", "share_of_atoms": 0.727, "formation_energy_eV_per_atom": -1.075, "structure_is_from": "the Materials Project"}, {"formula": "Sc11Rh4In9", "space_group": "Cmmm", "share_of_atoms": 0.218, "formation_energy_eV_per_atom": -0.753, "structure_is_from": "Alexandria"}, {"formula": "Sc2In", "space_group": "P6_3/mmc", "share_of_atoms": 0.054, "formation_energy_eV_per_atom": -0.477, "structure_is_from": "the Materials Project"}], "energy_above_that_mixture_meV_per_atom": 16}, "structure": {"cell": {"a": 3.202, "c": 17.29}, "sites": [["Sc", "1a", 0, 0, 0], ["Sc", "2g", 0, 0, 0.1876], ["Sc", "2g", 0, 0, 0.3751], ["Rh", "2h", 0.5, 0.5, 0.0939], ["Rh", "2h", 0.5, 0.5, 0.2831], ["In", "1d", 0.5, 0.5, 0.5]], "relaxed_in": "r²SCAN", "before_relaxation": {"source": "a calculated one from the Alexandria database", "space_group": "P4/mmm", "cell": {"a": 3.271, "c": 16.776}, "sites": [["Sc", "1a", 0, 0, 0], ["Sc", "2g", 0, 0, 0.1903], ["Sc", "2g", 0, 0, 0.3785], ["Rh", "2h", 0.5, 0.5, 0.0951], ["Rh", "2h", 0.5, 0.5, 0.2873], ["In", "1d", 0.5, 0.5, 0.5]]}}, "notes_on_the_results": {"notes": ["The relaxed crystal is itself among the listed phases, one from Alexandria.", "No lower state came from starting with parallel or opposed spins."]}, "run_times": {"relaxation_and_ground_state": ["The learned potential PET-MAD, first guess at the structure, which DFT may not use (10 atoms): 16 s on 4 vCPUs (AMD EPYC).", "r²SCAN single point, 9 runs (10 atoms): from 9 s (196 k-points, light settings) to 29 s (196 k-points, spin-polarised, light settings) on 4 vCPUs (AMD EPYC), summing to 2.7 min.", "r²SCAN single point, 4 runs (20 atoms, spin-polarised, light settings): from 15 s (128 k-points) to 33 s (100 k-points) on 16 vCPUs (AMD EPYC), summing to 81 s.", "r²SCAN relaxation (10 atoms, 256 k-points, 6 steps): 11 s on 16 vCPUs (AMD EPYC).", "r²SCAN single point with band energies (10 atoms, 288 k-points, bands at 145 k-points): 10 s on 16 vCPUs (AMD EPYC).", "Together these used 39 vCPU-minutes."]}}